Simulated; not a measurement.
{"formula": "InGa7N8", "space_group": "Cm", "property": "lattice thermal conductivity", "of": {"temperature_K": 600}, "method": {"name": "the phonons' Boltzmann equation with three-phonon, four-phonon and isotope scattering, and wave-like tunnelling between branches, on forces from r²SCAN", "program": "The DFT code, phono3py 4.13 and FourPhonon 1.3, with our own scripts for the force constants", "known_error": "In our test of r²SCAN near 300 K on 44 crystals that are bonded in three dimensions, it lay typically 13% above single crystals' measured values and 50% above polycrystals', and one in ten was off by a factor of 2."}, "notes": ["The conductivity is the ordered model's. Scattering by disorder is left out, so the disordered alloy's may be several times lower, above all where it mixes unlike masses.", "The conductivity is a mean over directions, for the perfect lattice as it is at 0 K, whether or not that survives to this temperature.", "The force constants were fitted to the forces in 142 randomly displaced supercells, with Born charges found by perturbation theory with r²SCAN.", "The strongest bonds set the cubic forces' share, which says little of a loosely held atom.", "The carriers' medians are weighted by the heat that each mode carries, and that of the free path needn't be the product of the other two. These medians follow whichever modes still carry the heat, so more scattering can raise them.", "Branches are counted from the lowest at each wavevector.", "The phonons' mesh has 490 wavevectors, and a listed mode's share of the heat is that of all its equivalent wavevectors together. The modes nearest Γ also stand for the longer waves that the mesh misses, so their shares, and those of the lowest frequencies, depend on the mesh.", "Tunnelling between branches is in the conductivity, and is left out of the shares of the heat and of the medians. Tunnelling isn't calculated again for any figure in grains, with one isotope or without four-phonon scattering.", "The grains' walls are taken to scatter every phonon.", "This cell is nearly made up of copies of a smaller one, whose branches it folds together, so tunnelling's share isn't settled. In our test, on structures that a learned potential relaxed and with its forces, practically pure MgO, Si and AlN in cells of 16 to 64 atoms got 11 to 25% less conductivity than in their own cells, and up to 22% of it counted as tunnelling, against under 1%.", "Wavevectors q are in the reciprocal axes of the conventional cell.", "The remaining notes are on the crystal's structure and ground state.", "The gap in r²SCAN is typically 20 to 30% too narrow, by our tests."], "values": {"conductivity_W_per_m_K": 40, "conductivity_by_axis_W_per_m_K": {"a": 38, "b": 42, "c": 39}, "principal_conductivities_W_per_m_K": [38, 41, 42], "isotopically_pure_conductivity_W_per_m_K": 42, "conductivity_in_100_nm_grains_W_per_m_K": 17, "lattice_thermal_diffusivity_mm2_per_s": 13, "isochoric_heat_capacity_MJ_per_m3_K": 3.17, "heat_carriers": {"median_free_path_nm": 170, "median_speed_km_per_s": 3.7, "median_lifetime_ps": 38, "percent_of_heat_capacity_that_carries_half_the_heat": 0.89}, "frequency_below_which_heat_is_carried_cm-1": {"50%": 82, "90%": 205}, "percent_of_heat_by_frequency_cm-1": {"0 to 50": 18, "50 to 75": 25, "75 to 100": 16, "100 to 125": 9, "125 to 150": 4, "150 to 175": 5, "175 to 200": 9, "200 to 225": 7, "225 to 250": 1, "over 250": 4}, "percent_of_heat_by_branch": {"1": 22, "2": 23, "3": 24, "4": 2, "5": 1, "6": 1, "7 to 48": 28}, "modes_that_carry_the_most_heat": [{"branch": 3, "at": "q = (0, 1/7, 0)", "equivalent_wavevectors": 2, "frequency_cm-1": 53, "speed_km_per_s": 7.0, "lifetime_ps": 140, "percent_of_heat": 2.8}, {"branch": 3, "at": "q = (1/5, 1/7, −1/7)", "equivalent_wavevectors": 4, "frequency_cm-1": 70, "speed_km_per_s": 6.8, "lifetime_ps": 86, "percent_of_heat": 2.7}, {"branch": 3, "at": "q = (0, 0, 1/7)", "equivalent_wavevectors": 2, "frequency_cm-1": 62, "speed_km_per_s": 7.1, "lifetime_ps": 110, "percent_of_heat": 2.5}, {"branch": 3, "at": "q = (1/5, 0, 0)", "equivalent_wavevectors": 2, "frequency_cm-1": 61, "speed_km_per_s": 6.9, "lifetime_ps": 120, "percent_of_heat": 2.4}, {"branch": 3, "at": "q = (0, 1/7, 1/7)", "equivalent_wavevectors": 4, "frequency_cm-1": 80, "speed_km_per_s": 6.7, "lifetime_ps": 68, "percent_of_heat": 2.2}, {"branch": 3, "at": "q = (1/5, 0, −1/7)", "equivalent_wavevectors": 2, "frequency_cm-1": 51, "speed_km_per_s": 7.5, "lifetime_ps": 94, "percent_of_heat": 1.9}, {"branch": 3, "at": "q = (1/5, 1/7, 0)", "equivalent_wavevectors": 4, "frequency_cm-1": 80, "speed_km_per_s": 6.8, "lifetime_ps": 55, "percent_of_heat": 1.8}, {"branch": 2, "at": "q = (0, 1/7, 0)", "equivalent_wavevectors": 2, "frequency_cm-1": 30, "speed_km_per_s": 4.0, "lifetime_ps": 260, "percent_of_heat": 1.7}], "heat_capacity_weighted_anharmonic_linewidth_percent_of_frequency": 0.57, "cubic_forces_at_classical_thermal_displacements_percent_of_harmonic": 19, "four_phonon_percent_of_heat_carrying_phonons_scattering": 12, "tunnelling_percent_of_conductivity": null}, "structure": {"cell": {"a": 10.509, "b": 6.455, "c": 7.669, "beta": 133.15}, "sites": [["In", "2a", 0, 0, 0], ["Ga", "2a", 0.0865, 0, 0.6668], ["Ga", "2a", 0.501, 0, 0.0054], ["Ga", "2a", 0.578, 0, 0.6665], ["Ga", "4b", 0.2498, 0.2524, 0.5026], ["Ga", "4b", 0.3363, 0.2496, 0.1729], ["N", "2a", 0.2018, 0, 0.0009], ["N", "2a", 0.2747, 0, 0.6686], ["N", "2a", 0.69, 0, 0.0039], ["N", "2a", 0.7544, 0, 0.6489], ["N", "4b", 0.0246, 0.2636, 0.1807], ["N", "4b", 0.4376, 0.2522, 0.5038]], "relaxed_in": "r²SCAN", "starting_structure": "an ordered model of a disordered alloy, made by putting other elements into a structure from the Materials Project or the Crystallography Open Database and relaxing it with the learned potential PET-OMat"}, "ground_state": {"method": "r²SCAN", "program": "dft", "energy_above_hull_meV_per_atom": 30, "magnetic_order": "none"}, "notes_on_the_results": {"notes": ["The direction of the lowest principal value lies 7° from a.", "The conductivity would be 15% higher without four-phonon scattering, and 1% lower in the relaxation-time approximation.", "Our own correction for the longest sound waves, which phono3py's mesh samples poorly, gives 14% of the conductivity.", "A separate calculation of its harmonic spectrum, by frozen waves, found no imaginary mode at its own wavevectors."]}, "run_times": {"this_property": ["Drawing of randomly displaced supercells: 4 s on 4 vCPUs (Intel Xeon).", "r²SCAN single point, 138 runs: from 7 s (48 atoms, 12 k-points) to 27 s (80 atoms, 16 k-points) on 16 vCPUs (AMD EPYC), summing to 30 min.", "r²SCAN single point, 8 runs (48 atoms, 9 k-points): 18 to 22 s each on 4 vCPUs (AMD EPYC), summing to 2.6 min.", "r²SCAN DFPT permittivity and Born charges with their ground state (16 atoms, 96 k-points, 336-point k-mesh for the density and further k-points of its own for the field's response): 64 s on 16 vCPUs (AMD EPYC).", "phono3py and FourPhonon, phonon Boltzmann transport with three-phonon scattering and randomly sampled four-phonon processes, after a fit of force constants to given forces (16 atoms, 490 three-phonon q-points): 8.7 min on 16 vCPUs (Intel Xeon).", "Together these used 11 vCPU-hours."]}}